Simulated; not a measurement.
{"formula": "Zr4InBiN2", "space_group": "P-6m2", "property": "electric field gradients and quadrupole couplings", "method": {"name": "r²SCAN", "program": "dft", "known_error": "In our tests on 74 crystals, 83 quadrupole couplings of various elements lay typically 10% from the measured ones, and within 25% four times in five, though small ones can be far off."}, "notes": ["The gradients are for atoms at rest. Vzz is the tensor's principal value of largest size. A coupling is the size of eQVzz/h, for the isotope's tabulated quadrupole moment Q (Stone, IAEA, INDC(NDS)-0833, 2021, and for Bi arXiv:2503.19488). A site's number counts its element's sites in the structure's order. The gradients are calculated with harder PAW data than usual, which can change the gradients at elements other than Bi by about a tenth.", "Spin–orbit coupling is left out, which can move the gradients at and beside In and Bi. In our tests it moved some heavy elements' by next to nothing, and Bi's in Bi₂Se₃ by over half.", "At Zr1, Zr2, In and N, a coarser mesh of k-points may change the gradient by up to a quarter, or by 0.04 × 10²¹ V/m² where it is small."], "values": {"sites": {"Zr1": {"Vzz_1e21_V_per_m2": 2.75, "asymmetry": 0.0, "isotope": "91Zr", "quadrupole_coupling_size_MHz": 11.7, "highest_NQR_line_MHz": 3.51}, "Zr2": {"Vzz_1e21_V_per_m2": 3.34, "asymmetry": 0.0, "isotope": "91Zr", "quadrupole_coupling_size_MHz": 14.2, "highest_NQR_line_MHz": 4.26}, "In": {"Vzz_1e21_V_per_m2": -26.7, "asymmetry": 0.0, "isotope": "115In", "quadrupole_coupling_size_MHz": 499, "highest_NQR_line_MHz": 83.1}, "Bi": {"Vzz_1e21_V_per_m2": -38.3, "asymmetry": 0.0, "Vzz_axis": "along c", "isotope": "209Bi", "quadrupole_coupling_size_MHz": 391, "highest_NQR_line_MHz": 65.2}, "N": {"Vzz_1e21_V_per_m2": -0.22, "asymmetry": 0.0, "isotope": "14N", "quadrupole_coupling_size_MHz": 0.11, "highest_NQR_line_MHz": 0.082}}}, "structure": {"cell": {"a": 3.377, "c": 14.453}, "sites": [["Zr", "2g", 0, 0, 0.3352], ["Zr", "2h", "1/3", "2/3", 0.1692], ["In", "1a", 0, 0, 0], ["Bi", "1d", "1/3", "2/3", 0.5], ["N", "2i", "2/3", "1/3", 0.2502]], "relaxed_in": "r²SCAN", "starting_structure": "a calculated one from the Open Quantum Materials Database"}, "ground_state": {"method": "r²SCAN", "program": "dft", "energy_above_hull_meV_per_atom": 106, "magnetic_order": "none"}, "notes_on_the_results": {"notes": ["By Löwdin's projections, Bi's p orbital along the axis of Vzz holds 1.31 electrons, and the two across it 1.10 each on average. These counts move charge from anions to cations, so they compare only between sites with like neighbours, and to about 0.03 electron. In our tests such counts followed large changes of a gradient, but not always those of about 10%."]}, "run_times": {"this_property": ["r²SCAN single point with electric field gradients (8 atoms, 3,456 k-points, 800 eV cutoff): 36 s on 16 vCPUs (AMD EPYC).", "r²SCAN single point with electric field gradients (8 atoms, 1,805 k-points, 800 eV cutoff): 2.0 min on 4 vCPUs (Intel Xeon).", "r²SCAN single point (8 atoms, 900 k-points): 23 s on 4 vCPUs (AMD EPYC).", "Together these used 19 vCPU-minutes."]}}